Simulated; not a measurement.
{"formula": "GdCu2O4", "space_group": "C2/c", "property": "electronic permittivity and Born charges", "method": {"name": "HSE06 perturbation theory, with the ions held, on the structure from r²SCAN, in its magnetic order and averaged over that order's domains", "program": "dft", "known_error": "In our tests of HSE06 on 15 magnetic insulators, beside four in which it gave no value or didn't finish, the electronic permittivity was typically 6% from the measured one, and no crystal's mean error was much over 10%, except in two compounds of Eu, whose values were 20 and 51% too high."}, "notes": ["The indices and the reflectance, at normal incidence, hold well below the gap and above the vibrations, and the polarisability is by Clausius and Mossotti's relation. A single permittivity is a mean over directions, and the single index and the reflectance follow from the mean electronic permittivity. The principal indices are listed lowest first, and the birefringence is their spread.", "Tensors have x along a and y in the plane of a and b, and a Born tensor is that of the atom at its site's listed position, with a row for each direction of the field. An element's sites are numbered in the structure's order.", "The structure's stability wasn't tested in HSE06.", "The remaining notes are on the crystal's structure and ground state.", "r²SCAN can choose the wrong magnetic order, or give one to a crystal that really has none."], "caution": "Some of these results are doubtful; see the notes after them.", "structure": {"cell": {"a": 7.926, "b": 9.612, "c": 5.655, "beta": 133.74}, "sites": [["Gd", "4e", 0, 0.3754, 0.25], ["Cu", "4a", 0, 0, 0], ["Cu", "4c", 0.25, 0.25, 0], ["O", "8f", 0.1526, 0.178, 0.1901], ["O", "8f", 0.2145, 0.4244, 0.102]], "relaxed_in": "r²SCAN", "starting_structure": "a calculated one from the Materials Project"}, "values": {"electronic_permittivity": 5.89, "refractive_index": 2.43, "principal_refractive_indices": [2.112, 2.48, 2.658], "birefringence": 0.546, "reflectance_below_the_gap": 0.173, "electronic_polarisability_Å3_per_formula_unit": 11.5, "electronic_permittivity_tensor": [[5.69, 0, -0.75], [0, 7.06, 0], [-0.75, 0, 4.92]], "born_charges_e": [{"site": "Gd", "mean": 4.14, "tensor": [[4.41, 0, -0.41], [0, 3.98, 0], [-0.21, 0, 4.02]]}, {"site": "Cu1", "mean": 1.93, "tensor": [[1.37, 0.55, 0.5], [0.14, 2.39, -0.46], [0.51, -0.24, 2.03]]}, {"site": "Cu2", "mean": 1.84, "tensor": [[2.33, -0.16, -0.69], [0, 1.95, -0.18], [-0.92, 0.25, 1.26]]}, {"site": "O1", "mean": -2.0, "tensor": [[-2.2, -0.36, 0.46], [-0.22, -1.77, 0.38], [0.27, 0.28, -2.03]]}, {"site": "O2", "mean": -1.96, "tensor": [[-1.86, 0.45, -0.16], [0.42, -2.39, -0.03], [0.03, -0.36, -1.62]]}]}, "ground_state": {"method": "r²SCAN", "program": "dft", "energy_above_hull_meV_per_atom": 0, "magnetic_order": "antiferromagnetic"}, "notes_on_the_results": {"notes": ["Where the gap without exact exchange is narrow or closed, as it is here, HSE06's electronic permittivity can be far off.", "The remaining notes are on the crystal's structure and ground state.", "Without a U, the gap in r²SCAN of a compound with moments on an open d shell can be several times too narrow."]}, "run_times": {"this_property": ["HSE06 single point (14 atoms, 60 k-points, spin-polarised): 6.0 min on 16 vCPUs (AMD EPYC).", "HSE06 DFPT permittivity and Born charges with their ground state (14 atoms, 60 k-points, spin-polarised): 32 min on 32 vCPUs (AMD EPYC).", "Together these used 19 vCPU-hours."]}}